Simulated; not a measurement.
{"material": "amorphous SiO₂/largely crystalline HfO₂ with an oxide layer of 75% Ta and 25% Pr", "family": "dipole layers between amorphous silica and largely crystalline hafnia", "design": {"dopant": "Pr", "codopant": "Ta", "share": 75}, "added_cations_1e14_per_cm2": {"Pr": 1.81, "Ta": 5.44}, "method": "Learned potentials made this structure. NEP89 quenched the two films, and PET-MAD relaxed them, and then, with every mass set to 25 u, melted the middle of the stack at 5000 K, held it at 3200 K for 4.5 ps, cooled it to 1400 K in 9 ps and then to 100 K, and relaxed it. r²SCAN in our DFT code at 500 eV (PAW, Γ point, dipole correction) then relaxed it for up to 12 steps, towards 0.12 eV/Å. Atoms tagged 0 stayed where the potentials put them, and those tagged 2 moved as one body. The undoped stacks' and crystalline oxides' values were calculated beforehand in our DFT code, with the same PAW files. A threshold shift is the vacuum step of a blank, which is the same stack with a layer of HfO₂, less this stack's. The learned potential is poor for open 4f shells, so it melted La in place of Pr, and only the DFT relaxation tells the two apart. There Pr is trivalent, with its 4f electrons held in the core, so their levels are left out of the gap.", "check_against_measurements": "This method missed its check: for six elements, differences between mean shifts were 0.32 V off, where 0.25 was allowed and predicting no change gives 0.44. That supports a large change's direction, and not its size. The other quantities are unchecked. No measured shift was compared for Pr.", "limits": "There is no silicon channel, gate metal or fixed charge, and the layer was put at the interface by hand. The potentials have no explicit long-range electrostatics. PET-MAD's energies favour large dipoles more than r²SCAN's do, so it probably exaggerates differences between layers. The slab's free faces can set its gap. The melt's height is fixed by an assumed volume for each oxide, which the added thickness mostly repeats.", "note": "This is one small glass. Its step scatters from glass to glass by 0.6 to 1.2 V, depending on the layer, so only the mean of many is a prediction. A state's shares are as our DFT code divides it among the atoms, and another division would give other shares.", "caution": "Some of these results are doubtful; see the notes after them.", "zero_of_the_shifts": "The blank only adds HfO₂ to HfO₂, which should shift nothing, yet its vacuum step lies 0.26 ± 0.05 V from that of the stack with no layer, for an unknown cause. So the zero of these shifts is unsure by about that much, and those from the blank were mostly more negative than the measured ones. This layer's mean shift is negative from the blank and positive from the stack with no layer, so the calculation doesn't show which way it moves a threshold.", "threshold_shift_of_all_cells_V": {"mean": -0.26, "standard_error": 0.074, "cells": 127, "mean_from_the_stack_with_no_layer": 0.009}, "r2SCAN": {"vacuum_step_hafnia_less_silica_eV": -2.33, "slab_gap_eV": 3.321, "highest_filled_state_shares": {"O": 0.96, "Si": 0.03, "Hf": 0.0, "Ta": 0.0, "Pr": 0.01}, "lowest_empty_state_shares": {"O": 0.37, "Si": 0.0, "Hf": 0.13, "Ta": 0.49, "Pr": 0.0}, "threshold_shift_V": 1.24, "largest_force_left_eV_per_angstrom": 0.112, "dopants": {"Pr": {"effective_coordination_number": 4.36, "oxygen_bond_angstrom": 2.375, "share_of_its_oxygens_on_Si": 0.4, "share_of_its_oxygens_on_Hf": 0.3}, "Ta": {"effective_coordination_number": 5.25, "oxygen_bond_angstrom": 1.953, "share_of_its_oxygens_on_Si": 0.15, "share_of_its_oxygens_on_Hf": 0.67}}, "Si_O_Si_bridges": 42, "oxygens_on_one_Si": 12, "O_O_bonds": 0}, "structure_from_the_learned_potentials": {"cell_angstrom": [10.5, 10.5, 30.0], "elements": "O O O Si O O Si Si O O O O O O Si O O Si Si O O O Si O O Si Si Si Si O O O Si Si O O O O O O O O O Si O Si O O O O O O Si Si Si O Si O Si O Si O O Si O Si Si O O O O O O O Hf Hf O O O Hf O O O Hf O Hf Hf O O O O Hf O Hf O O Hf O Hf O Hf O O Hf O Hf O O O O O O Hf O O O O Hf Hf Hf O O O O O Hf O Hf O O O Hf Hf Hf O O Hf O Hf O O O O O O O O O O O Ta O O Ta Ta Ta O Pr O O O O Pr Ta O O O O O Ta", "tags": "01010100010011000111100111110000001010000111001100110011100000001111001121211112211112222111111121111222212212222111221122211112121121122122112111111111111111111111111111", "positions_angstrom": [[1.491, 1.993, 8.898], [2.354, 4.279, 10.248], [9.067, 2.102, 5.392], [6.71, 9.12, 10.808], [9.126, 8.83, 7.55], [2.24, 8.713, 12.77], [10.117, 4.784, 8.274], [3.852, 3.66, 6.561], [1.049, 8.034, 7.616], [7.849, 8.11, 11.33], [8.272, 7.332, 5.549], [5.706, 0.946, 8.119], [7.285, 2.246, 9.68], [0.267, 10.196, 8.913], [5.2, 6.271, 7.176], [8.322, 10.027, 5.354], [3.523, 3.583, 8.121], [0.641, 0.912, 9.892], [2.26, 4.58, 11.821], [8.642, 3.921, 11.892], [7.664, 0.928, 13.105], [2.605, 4.09, 5.649], [10.39, 8.672, 8.552], [1.54, 0.212, 11.078], [9.708, 6.385, 11.979], [4.207, 2.243, 11.866], [0.672, 8.375, 16.99], [9.88, 4.848, 11.49], [1.323, 4.971, 6.023], [8.034, 4.657, 5.746], [4.728, 7.453, 6.17], [4.507, 6.543, 8.623], [7.152, 0.854, 8.87], [3.943, 8.838, 6.466], [3.482, 7.926, 10.664], [4.949, 4.838, 6.471], [0.725, 4.264, 12.263], [9.481, 3.463, 7.57], [6.614, 1.457, 5.673], [8.233, 0.871, 7.651], [0.058, 4.29, 5.284], [7.532, 10.285, 10.018], [5.589, 2.184, 14.693], [4.267, 8.014, 9.263], [1.112, 4.947, 7.651], [1.286, 8.006, 6.004], [9.87, 1.579, 10.646], [3.721, 2.11, 10.341], [4.82, 10.1, 6.039], [6.773, 6.34, 7.437], [10.093, 4.792, 9.873], [10.067, 7.816, 9.864], [9.26, 3.594, 5.953], [5.319, 1.043, 6.529], [2.733, 2.968, 9.358], [2.614, 6.077, 12.244], [1.12, 9.863, 12.427], [9.29, 6.03, 7.634], [9.034, 8.709, 5.925], [0.013, 8.662, 5.276], [8.076, 6.075, 6.553], [2.578, 8.879, 5.615], [1.52, 6.485, 5.526], [8.101, 0.973, 6.028], [5.852, 9.792, 12.0], [3.262, 7.577, 12.246], [9.456, 7.866, 11.373], [4.532, 7.452, 13.266], [3.565, 8.89, 8.045], [4.25, 2.17, 6.133], [5.744, 8.554, 9.655], [1.006, 0.428, 13.632], [6.872, 5.429, 24.018], [10.027, 3.582, 19.9], [4.16, 5.666, 24.118], [4.229, 9.257, 20.291], [5.166, 3.808, 20.505], [6.686, 3.724, 17.003], [5.315, 2.288, 18.607], [4.277, 1.764, 24.157], [8.184, 0.315, 24.16], [2.49, 6.452, 21.157], [4.817, 7.178, 20.205], [1.616, 0.233, 18.786], [7.774, 5.279, 18.623], [6.942, 7.357, 23.331], [1.378, 3.622, 22.549], [5.239, 7.379, 24.551], [10.458, 3.547, 24.137], [2.67, 0.735, 20.688], [7.303, 7.121, 14.201], [1.41, 7.031, 19.391], [3.852, 10.472, 18.436], [3.763, 2.209, 19.95], [8.254, 1.388, 21.801], [3.525, 0.548, 15.707], [9.535, 9.137, 23.953], [2.743, 3.786, 20.919], [0.737, 3.688, 18.101], [10.499, 8.444, 18.542], [9.512, 1.632, 20.123], [8.001, 8.115, 24.724], [8.287, 6.24, 22.187], [9.15, 5.166, 23.711], [5.667, 2.013, 22.724], [3.416, 5.839, 16.969], [2.691, 2.173, 23.076], [4.87, 5.454, 22.303], [2.428, 8.783, 19.517], [2.306, 5.079, 23.555], [2.955, 0.056, 24.317], [8.459, 9.07, 22.242], [6.362, 3.935, 22.57], [2.694, 5.445, 18.889], [3.238, 9.308, 22.07], [5.889, 9.011, 18.901], [10.234, 6.826, 24.197], [4.15, 8.993, 23.787], [6.44, 7.086, 18.643], [8.107, 2.109, 11.433], [4.608, 3.714, 24.632], [5.468, 0.074, 24.278], [7.995, 3.354, 23.616], [0.26, 10.401, 20.488], [0.04, 7.255, 20.918], [9.357, 8.862, 20.315], [0.029, 5.661, 18.749], [9.362, 1.858, 23.494], [6.75, 7.17, 16.706], [0.182, 0.409, 24.105], [5.095, 5.377, 18.493], [9.142, 5.5, 20.329], [6.804, 0.174, 22.652], [6.514, 0.534, 18.859], [7.585, 4.43, 14.539], [2.853, 7.407, 24.013], [1.664, 0.277, 22.584], [4.909, 5.505, 15.396], [1.27, 6.884, 22.806], [5.775, 8.828, 22.384], [0.293, 1.936, 21.972], [10.479, 5.073, 22.095], [0.812, 8.853, 22.92], [5.447, 0.47, 20.643], [1.4, 9.823, 16.951], [2.419, 2.26, 18.519], [0.088, 1.559, 18.395], [5.819, 2.251, 12.012], [10.122, 3.933, 16.602], [4.289, 7.997, 16.43], [6.082, 3.896, 15.303], [10.137, 7.779, 15.959], [7.498, 4.187, 20.868], [5.885, 0.587, 13.458], [4.527, 9.917, 16.697], [5.716, 7.512, 14.835], [7.769, 2.253, 19.069], [2.217, 1.917, 14.595], [3.895, 1.04, 12.934], [6.185, 0.227, 16.922], [8.304, 10.365, 19.502], [1.853, 7.191, 17.241], [8.868, 5.868, 16.112], [6.614, 3.75, 19.022], [5.654, 9.543, 14.716], [2.413, 4.284, 16.531], [10.216, 9.042, 12.178], [3.273, 3.481, 12.568], [8.078, 7.393, 19.777], [3.971, 5.434, 20.382]]}, "structure_after_r2SCAN": {"cell_angstrom": [10.5, 10.5, 30.0], "elements": "O O O Si O O Si Si O O O O O O Si O O Si Si O O O Si O O Si Si Si Si O O O Si Si O O O O O O O O O Si O Si O O O O O O Si Si Si O Si O Si O Si O O Si O Si Si O O O O O O O Hf Hf O O O Hf O O O Hf O Hf Hf O O O O Hf O Hf O O Hf O Hf O Hf O O Hf O Hf O O O O O O Hf O O O O Hf Hf Hf O O O O O Hf O Hf O O O Hf Hf Hf O O Hf O Hf O O O O O O O O O O O Ta O O Ta Ta Ta O Pr O O O O Pr Ta O O O O O Ta", "tags": "01010100010011000111100111110000001010000111001100110011100000001111001121211112211112222111111121111222212212222111221122211112121121122122112111111111111111111111111111", "positions_angstrom": [[1.491, 1.993, 8.898], [2.35, 4.26, 10.244], [9.067, 2.102, 5.392], [6.724, 9.096, 10.763], [9.126, 8.83, 7.55], [2.174, 8.678, 12.744], [10.117, 4.784, 8.274], [3.852, 3.66, 6.561], [1.049, 8.034, 7.616], [7.852, 8.078, 11.284], [8.272, 7.332, 5.549], [5.706, 0.946, 8.119], [7.285, 2.237, 9.691], [0.249, 10.203, 8.895], [5.2, 6.271, 7.176], [8.322, 10.027, 5.354], [3.523, 3.583, 8.121], [0.643, 0.905, 9.877], [2.258, 4.55, 11.813], [8.655, 3.925, 11.844], [7.64, 0.953, 13.128], [2.605, 4.09, 5.649], [10.39, 8.672, 8.552], [1.551, 0.183, 11.037], [9.736, 6.387, 11.983], [4.224, 2.213, 11.804], [0.564, 8.416, 16.598], [9.896, 4.851, 11.471], [1.323, 4.971, 6.023], [8.034, 4.657, 5.746], [4.728, 7.453, 6.17], [4.507, 6.543, 8.623], [7.152, 0.854, 8.87], [3.943, 8.838, 6.466], [3.382, 7.92, 10.596], [4.949, 4.838, 6.471], [0.725, 4.255, 12.26], [9.481, 3.463, 7.57], [6.614, 1.457, 5.673], [8.233, 0.871, 7.651], [0.058, 4.29, 5.284], [7.547, 10.26, 9.984], [5.347, 2.147, 14.602], [4.244, 8.006, 9.246], [1.112, 4.947, 7.651], [1.286, 8.006, 6.004], [9.881, 1.575, 10.65], [3.744, 2.098, 10.287], [4.82, 10.1, 6.039], [6.773, 6.34, 7.437], [10.116, 4.798, 9.868], [10.093, 7.806, 9.862], [9.26, 3.594, 5.953], [5.319, 1.043, 6.529], [2.731, 2.96, 9.341], [2.601, 6.049, 12.236], [1.098, 9.879, 12.402], [9.29, 6.03, 7.634], [9.034, 8.709, 5.925], [0.013, 8.662, 5.276], [8.076, 6.075, 6.553], [2.578, 8.879, 5.615], [1.52, 6.485, 5.526], [8.101, 0.973, 6.028], [5.874, 9.798, 11.943], [3.191, 7.572, 12.168], [9.462, 7.865, 11.358], [4.522, 7.473, 13.09], [3.565, 8.89, 8.045], [4.25, 2.17, 6.133], [5.719, 8.526, 9.657], [1.004, 0.47, 13.569], [6.87, 5.494, 23.634], [9.992, 3.636, 19.553], [4.158, 5.731, 23.734], [4.229, 9.316, 19.916], [5.155, 3.833, 20.188], [6.724, 3.803, 16.696], [5.323, 2.362, 18.257], [4.275, 1.828, 23.774], [8.182, 0.38, 23.776], [2.49, 6.514, 20.768], [4.82, 7.26, 19.821], [1.619, 0.282, 18.399], [7.811, 5.347, 18.276], [6.94, 7.422, 22.948], [1.376, 3.687, 22.165], [5.237, 7.444, 24.167], [10.456, 3.612, 23.753], [2.66, 0.825, 20.315], [7.302, 6.936, 13.87], [1.408, 7.097, 19.003], [3.86, 10.555, 18.131], [3.739, 2.276, 19.539], [8.25, 1.454, 21.429], [3.547, 0.232, 15.457], [9.533, 9.202, 23.569], [2.71, 3.872, 20.49], [0.682, 3.722, 17.737], [10.431, 8.426, 18.165], [9.512, 1.681, 19.754], [7.999, 8.18, 24.341], [8.285, 6.304, 21.803], [9.148, 5.231, 23.328], [5.665, 2.078, 22.341], [3.315, 5.9, 16.55], [2.689, 2.238, 22.692], [4.868, 5.518, 21.919], [2.408, 8.856, 19.135], [2.304, 5.144, 23.171], [2.953, 0.12, 23.933], [8.457, 9.135, 21.859], [6.36, 4.0, 22.186], [2.751, 5.571, 18.476], [3.232, 9.386, 21.688], [5.834, 9.074, 18.387], [10.232, 6.891, 23.814], [4.148, 9.058, 23.403], [6.436, 7.118, 18.277], [8.122, 2.112, 11.43], [4.606, 3.779, 24.248], [5.466, 0.139, 23.894], [7.993, 3.418, 23.232], [0.266, 10.444, 20.094], [0.036, 7.318, 20.541], [9.346, 8.914, 19.924], [0.072, 5.677, 18.417], [9.36, 1.923, 23.11], [6.853, 7.156, 16.366], [0.18, 0.474, 23.721], [5.154, 5.381, 18.22], [9.153, 5.567, 19.959], [6.802, 0.238, 22.268], [6.539, 0.636, 18.495], [7.498, 4.264, 14.195], [2.851, 7.472, 23.629], [1.662, 0.342, 22.2], [4.904, 5.498, 15.101], [1.268, 6.949, 22.422], [5.773, 8.892, 22.0], [0.291, 1.999, 21.59], [10.482, 5.14, 21.72], [0.81, 8.918, 22.537], [5.494, 0.48, 20.28], [1.243, 9.892, 16.612], [2.428, 2.317, 18.078], [0.092, 1.639, 18.044], [5.829, 2.253, 11.988], [10.072, 3.966, 16.261], [4.367, 7.858, 16.247], [6.007, 3.856, 15.031], [10.051, 7.791, 15.566], [7.496, 4.263, 20.51], [5.876, 0.547, 13.407], [4.682, 9.798, 16.485], [5.768, 7.419, 14.584], [7.776, 2.319, 18.729], [2.372, 1.89, 14.524], [3.902, 0.968, 12.805], [6.236, 0.362, 16.572], [8.314, 10.424, 19.122], [1.784, 7.262, 16.826], [8.803, 5.851, 15.65], [6.619, 3.832, 18.696], [5.762, 9.415, 14.591], [2.373, 4.295, 16.105], [10.177, 9.074, 12.154], [3.278, 3.436, 12.542], [8.027, 7.477, 19.431], [3.991, 5.494, 20.01]]}, "notes_on_the_results": {"known_limit": "Where our DFT code holds a lanthanide's 4f shell in the core, it uses pslibrary's PAW files with an added f projector. That projector was set by agreement with VASP, so a repeat in VASP isn't wholly independent. "}, "run_times": ["melt and quench of 2 cells with the learned potential PET-MAD, 64 runs (170 atoms): 3,091 to 5,997 s each on 4 vCPUs (AMD EPYC, Intel Xeon).", "r²SCAN relaxation in our DFT code, 128 runs (170 atoms): 136 to 836 s each on 16 vCPUs (AMD EPYC, Intel Xeon).", "HSE06 single point in our DFT code, 4 runs (170 atoms): 491 to 578 s each on 16 vCPUs (AMD EPYC)."]}